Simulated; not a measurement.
{"formula": "Pt2Sn3", "space_group": "P6_3/mmc", "property": "plasma frequency and Fermi velocity", "method": {"name": "r²SCAN", "program": "The DFT code and BoltzTraP2 26.3.1", "known_error": "In our tests on 28 metals, its plasma frequencies missed the measured ones by 13% in the median and were mostly too high, most of all in the magnets Fe and FeSn, at 1.7 and 2.6 times the measured."}, "notes": ["BoltzTraP2 interpolated the bands from 1352 irreducible k-points. The sums over the Fermi surface are at 300 K, without spin–orbit coupling. The plasma frequency is Drude's, unscreened. All electrons are taken to have one mean free path λ, which isn't calculated. Correlations that make electrons heavier are left out."], "structure": {"cell": {"a": 4.368, "c": 13.068}, "sites": [["Pt", "4f", "1/3", "2/3", 0.1428], ["Sn", "2b", 0, 0, 0.25], ["Sn", "4f", "1/3", "2/3", 0.5714]], "relaxed_in": "r²SCAN", "starting_structure": "a measured one from the Crystallography Open Database"}, "values": {"plasma_frequency_eV": 5.68, "rms_fermi_velocity_1e5_m_per_s": 9.46, "resistivity_times_mean_free_path_1e-16_ohm_m2": 14.9, "lowest_plasma_frequency_eV": 4.17, "highest_plasma_frequency_eV": 6.3, "resistivity_times_mean_free_path_along_best_axis_1e-16_ohm_m2": 12.0, "resistivity_times_mean_free_path_along_worst_axis_1e-16_ohm_m2": 28.3}, "ground_state": {"method": "r²SCAN", "program": "dft", "energy_above_hull_meV_per_atom": 0, "magnetic_order": "none"}, "notes_on_the_results": {"notes": ["The plasma frequency is 6.30 eV in the ab plane and 4.17 along c, with a root mean square of 5.68.", "The resistivity times λ is 12.0 × 10⁻¹⁶ Ω m² in the ab plane and 28.3 along c, with a harmonic mean of 14.9."]}, "run_times": {"this_property": ["r²SCAN single point with band energies, 2 runs (10 atoms, 243 k-points): 29 s (bands at 48 k-points) and 39 s (bands at 81 k-points) on 4 vCPUs (Intel Xeon).", "r²SCAN single point with band energies, 7 runs (10 atoms, 243 k-points): from 8 s (bands at 192 k-points) to 37 s (bands at 1,352 k-points) on 16 vCPUs (AMD EPYC), summing to 2.2 min.", "BoltzTraP2, band interpolation and Boltzmann transport, 5 runs (10 atoms, 8 bands): from 12 s (81 irreducible k-points) to 24 s (1,352 irreducible k-points) on 4 vCPUs (AMD EPYC), summing to 76 s.", "Together these used 45 vCPU-minutes."]}}